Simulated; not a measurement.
{"formula": "TlAuPaTe3", "space_group": "P2_1/m", "property": "band gap", "method": {"name": "HSE06, without phonons or spin–orbit coupling", "program": "dft", "known_error": "We have no test on such magnets, and in our tests on four magnetic dioxides of actinides HSE06 missed the measured gap by 0.3 eV on average."}, "notes": ["Whether the gap is direct is judged in the zone of the magnetic cell, which is twice as large as the crystal's primitive cell and folds its bands.", "Spin–orbit coupling, which is left out, may narrow this gap.", "In our tests on 202 insulators with thallium, it took 0.15 eV off the gap in the median, and up to 1.0.", "HSE06 with spin–orbit coupling isn't set up here for magnets.", "The remaining notes are on the crystal's structure and ground state.", "Few compounds of Pa have been made, so a missing competing phase is likelier than usual.", "A partly filled 5f shell has several states in r²SCAN, and a calculation can end in one that is up to 0.1 eV per atom above the lowest, with another gap and another ranking of the magnetic orders.", "r²SCAN+rVV10 can choose the wrong magnetic order, or give one to a crystal that really has none."], "caution": "The crystal's structure or ground state is in some doubt; see the notes after the results.", "values": {"band_gap_eV": 1.06, "gap_type": "indirect, but nearly direct", "least_direct_gap_eV": 1.08, "band_gap_with_spin_orbit_eV": null}, "structure": {"cell": {"a": 9.334, "b": 4.4, "c": 10.059, "beta": 107.59}, "sites": [["Tl", "2e", 0.2019, 0.25, 0.2495], ["Au", "2e", 0.092, 0.25, 0.5946], ["Pa", "2e", 0.6876, 0.25, 0.1697], ["Te", "2e", 0.0978, 0.25, 0.8721], ["Te", "2e", 0.5538, 0.25, 0.8416], ["Te", "2e", 0.7595, 0.25, 0.4824]], "relaxed_in": "r²SCAN+rVV10", "starting_structure": "a calculated one from the Alexandria database"}, "ground_state": {"method": "r²SCAN+rVV10", "program": "dft", "energy_above_hull_meV_per_atom": 27, "band_gap_eV": 0.57, "band_gap_with_spin_orbit_eV": 0.0, "magnetic_order": "antiferromagnetic"}, "notes_on_the_results": {"notes": ["The moments change markedly in HSE06: one on Pa is 0.99 μB and has turned over, against 1.04 μB in r²SCAN+rVV10.", "The remaining notes are on the crystal's structure and ground state.", "The ground state's moments on protactinium are the spins alone, without the orbital moments that spin–orbit coupling brings. The real moments on protactinium, and their order, may be quite different, or they may vanish.", "Against the structure on which the magnetic orders were first compared, the lowest one's relaxation strains the crystal by up to 2.2% and shifts atoms by up to 0.07 Å."]}, "run_times": {"this_property": ["HSE06 single point with band energies (24 atoms, 12 k-points, bands at 7 k-points, spin-polarised): 3.0 h on 32 vCPUs (Intel Xeon).", "PBEsol+U single point, with its SCF unconverged (24 atoms, 4 k-points, spin-polarised): 4.2 min on 4 vCPUs (Intel Xeon).", "PBEsol+U single point (24 atoms, 4 k-points, spin-polarised): 18 min on 16 vCPUs (Intel Xeon).", "PBEsol+U single point (24 atoms, 4 k-points, spin-polarised): 55 s on 4 vCPUs (Intel Xeon).", "PBEsol+U search for the lowest filling of the orbitals (24 atoms, 4 k-points, spin-polarised, light settings): 12 min on 4 vCPUs (Intel Xeon).", "HSE06 single point with band energies, with its SCF unconverged, 2 runs (24 atoms, 12 k-points, bands at 7 k-points, spin-polarised): 12 to 20 min each on 32 vCPUs (Intel Xeon).", "Together these used 121 vCPU-hours."]}}